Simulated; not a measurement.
{"material": "amorphous Si₈₂Ca₁₈ oxynitride with 62% N", "family": "silicate glasses and oxynitrides", "design": {"base": "Si", "second": "Ca", "second_percent": 18, "third": null, "third_percent": 0, "fourth": null, "fourth_percent": 0, "nitrogen": 62}, "nominal_atomic_percent": {"Ca": 7.53, "N": 36.05, "O": 22.1, "Si": 34.32}, "method": "One cell of this glass, which learned potentials quenched from the melt and DFT then relaxed. One cell's values scatter about the glass's. Springs kept the hot anions from pairing. So fast a quench leaves more disorder than a real glass has, and the composition may really crystallise or unmix. VASP then calculated the cells in r²SCAN+rVV10 at one k-point, without spin. A cell counts as relaxed if no force is over 0.15 eV/Å. A learned potential proposes how the ions follow a strain or a field, and directions in which it slides are pinned. That can leave one cell's modulus a fifth too high. The moduli are Voigt's averages, an upper bound. Neighbours are counted within 1.32 times the cation's usual distance to its three nearest anions, and their means are over the cations. The mean bond length averages each kind of bond's median. The formation energy is from the elements' crystals and molecules, whose runs had their own cutoff and k-meshes, with no correction. The electrons' responses are plain r²SCAN's. The spectrum is of independent electrons on a finer mesh, with the empty bands raised by HSE06's shift. Tauc's line is fitted where α is 30,000 to 200,000 per cm, and no gap is given where it ends well below the cells' lowest transitions. The index is at 633 nm, from ε∞ in a finite field, with that spectrum's dispersion.", "check_against_measurements": {"summary": "Against measurements on dense films and bulk glasses of oxides and oxynitrides, this method's mean error, and its root-mean-square error in a change, were: density 1% low and 5% (45 cases); Young's modulus 18% low and 21% (29 cases); index 1% high and 3% (34 cases); dielectric constant κ 3% low and 37% (76 cases); Tauc gap 13% low and 23% (31 cases, and 1 with no value). Over amorphous materials of all sorts, they were 1% high and 2% for 50 bond lengths, and 1% high and 13% for 53 coordination numbers. No formation energy or thermal conductivity was compared.", "properties": {"density": {"bar": "met", "least_change_taken_as_resolved": "12%"}, "Young's modulus": {"bar": "missed, with an error in a change of 21% (23% among films), against a bar of 11% and 64% for predicting no change", "least_change_taken_as_resolved": "26%"}, "refractive index": {"bar": "missed, with an error in a change of 4.1% among films, against a bar of 3.5% and 19% for predicting no change", "least_change_taken_as_resolved": "7%"}, "dielectric constant κ": {"bar": "missed, with an error in a change of 37% (45% among films), against a bar of 15% and 90% for predicting no change", "least_change_taken_as_resolved": "45%"}, "Tauc gap": {"bar": "missed, with an error in a change of 23%, against a bar of 9% and 39% for predicting no change", "least_change_taken_as_resolved": "26%"}, "mean bond length": {"bar": "missed, with an error in a change of 2.7% among films, against a bar of 2% and 22% for predicting no change", "least_change_taken_as_resolved": "4%"}, "mean coordination number": {"bar": "missed, with an error in a change of 13% (15% among films), against a bar of 10% and 69% for predicting no change", "least_change_taken_as_resolved": "17%"}}}, "atoms_in_the_cell": {"Ca": 8, "N": 36, "O": 22, "Si": 34}, "density_g_per_cm3": 3.044, "youngs_modulus_gpa": 171.431, "mean_coordination": 4.548, "mean_bond_length_angstrom": 1.942, "formation_energy_ev_per_atom": -1.855, "static_dielectric_constant": 10.103, "refractive_index": 1.907, "tauc_gap_ev": 5.114, "bulk_modulus_gpa": 120.939, "shear_modulus_gpa": 67.827, "electronic_dielectric_constant": 3.545, "hse06_gap_between_levels_at_gamma_ev": 4.518, "failures": [], "structure_from_the_learned_potential": {"cubic_cell_side_angstrom": 10.531, "positions_angstrom": {"Ca": [[6.874, 0.374, 1.046], [4.457, 7.989, 9.416], [4.132, 6.551, 5.997], [9.792, 4.903, 8.156], [0.073, 1.481, 9.923], [6.801, 8.535, 5.837], [9.946, 6.383, 2.773], [2.092, 4.471, 0.624]], "N": [[3.79, 8.895, 5.674], [0.991, 8.165, 5.119], [2.311, 0.966, 9.944], [9.103, 5.544, 0.371], [2.28, 2.585, 5.013], [3.152, 2.569, 2.419], [8.121, 4.539, 3.661], [5.837, 3.174, 5.784], [0.783, 1.417, 2.578], [2.995, 6.431, 8.233], [6.082, 4.842, 7.649], [6.018, 2.534, 3.064], [2.008, 10.36, 3.853], [8.974, 8.763, 6.517], [3.291, 8.032, 3.216], [6.066, 2.21, 8.357], [4.525, 10.376, 9.444], [5.73, 8.908, 1.827], [3.469, 3.533, 7.479], [0.301, 7.152, 7.616], [8.201, 8.089, 0.842], [6.251, 6.265, 10.137], [1.594, 5.155, 6.222], [6.359, 6.01, 5.209], [5.799, 10.305, 6.96], [8.183, 6.858, 8.6], [9.625, 2.325, 5.277], [6.491, 6.157, 2.196], [3.165, 0.761, 7.103], [0.384, 9.072, 1.552], [1.485, 6.438, 1.888], [9.681, 10.174, 4.036], [0.324, 4.062, 3.682], [9.808, 5.943, 5.14], [8.755, 3.094, 9.395], [3.047, 5.298, 3.975]], "O": [[7.563, 3.4, 1.15], [2.334, 9.037, 8.451], [5.007, 1.697, 0.668], [7.786, 7.605, 3.548], [1.357, 4.431, 9.019], [8.791, 2.129, 2.909], [8.962, 1.324, 7.679], [0.927, 2.325, 7.4], [9.685, 9.006, 9.349], [3.07, 8.436, 0.672], [4.997, 4.067, 0.992], [7.279, 0.915, 4.645], [9.107, 0.233, 0.737], [3.66, 10.496, 1.743], [5.721, 7.479, 7.643], [3.958, 6.2, 1.367], [1.078, 7.393, 10.036], [10.262, 3.304, 1.061], [4.631, 0.878, 4.799], [8.35, 4.242, 6.314], [7.255, 0.441, 9.327], [0.342, 0.09, 6.371]], "Si": [[1.89, 4.282, 4.644], [7.78, 1.947, 8.675], [4.699, 2.751, 1.924], [6.505, 6.306, 8.385], [8.027, 6.671, 10.345], [1.705, 7.5, 8.535], [5.21, 3.36, 7.442], [9.482, 9.231, 0.46], [0.557, 6.614, 5.939], [10.215, 1.544, 6.658], [2.317, 1.575, 3.524], [2.92, 0.033, 8.644], [1.535, 7.858, 0.981], [6.77, 4.621, 6.073], [2.544, 8.88, 4.554], [4.345, 10.394, 6.139], [5.806, 0.471, 8.448], [5.898, 1.88, 4.692], [5.436, 5.614, 1.009], [3.749, 0.697, 0.278], [7.502, 3.273, 2.736], [7.144, 6.016, 3.77], [2.481, 2.266, 6.698], [4.05, 8.933, 1.976], [8.862, 1.139, 4.34], [10.441, 2.803, 2.623], [8.859, 3.925, 0.292], [10.225, 9.34, 5.543], [6.975, 7.844, 2.068], [2.94, 6.403, 2.758], [9.355, 8.05, 7.983], [0.529, 10.279, 2.904], [2.371, 4.891, 7.828], [9.419, 4.29, 4.912]]}}, "structure_relaxed_by_dft": {"cubic_cell_side_angstrom": 10.515, "positions_angstrom": {"Ca": [[6.894, 0.422, 1.092], [4.439, 7.98, 9.379], [4.127, 6.519, 5.988], [9.775, 4.893, 8.117], [0.077, 1.503, 9.893], [6.782, 8.52, 5.831], [9.949, 6.42, 2.79], [2.061, 4.495, 0.617]], "N": [[3.781, 8.863, 5.689], [0.984, 8.146, 5.092], [2.297, 0.967, 9.929], [9.098, 5.545, 0.383], [2.277, 2.576, 5.005], [3.139, 2.576, 2.411], [8.109, 4.531, 3.642], [5.813, 3.159, 5.779], [0.79, 1.415, 2.573], [2.987, 6.413, 8.228], [6.053, 4.838, 7.63], [6.007, 2.515, 3.054], [2.007, 10.339, 3.852], [8.956, 8.749, 6.499], [3.319, 8.018, 3.224], [6.052, 2.203, 8.355], [4.506, 10.358, 9.436], [5.735, 8.922, 1.812], [3.455, 3.522, 7.469], [0.298, 7.141, 7.599], [8.194, 8.087, 0.833], [6.248, 6.259, 10.122], [1.582, 5.142, 6.213], [6.355, 6.01, 5.198], [5.792, 10.288, 6.962], [8.176, 6.849, 8.584], [9.613, 2.32, 5.272], [6.476, 6.168, 2.196], [3.155, 0.75, 7.091], [0.389, 9.056, 1.543], [1.493, 6.432, 1.901], [9.664, 10.154, 4.017], [0.328, 4.058, 3.679], [9.778, 5.931, 5.141], [8.744, 3.105, 9.365], [3.06, 5.296, 3.99]], "O": [[7.554, 3.381, 1.136], [2.324, 9.015, 8.447], [5.001, 1.69, 0.665], [7.788, 7.603, 3.539], [1.333, 4.423, 9.008], [8.789, 2.13, 2.904], [8.95, 1.3, 7.682], [0.924, 2.313, 7.398], [9.677, 8.999, 9.327], [3.072, 8.422, 0.67], [5.013, 4.061, 0.989], [7.271, 0.919, 4.64], [9.112, 0.248, 0.737], [3.645, 10.485, 1.751], [5.712, 7.471, 7.629], [3.95, 6.181, 1.361], [1.073, 7.363, 10.028], [10.251, 3.3, 1.046], [4.619, 0.851, 4.787], [8.327, 4.236, 6.303], [7.24, 0.44, 9.343], [0.339, 0.083, 6.356]], "Si": [[1.895, 4.271, 4.634], [7.764, 1.943, 8.666], [4.69, 2.751, 1.913], [6.496, 6.294, 8.373], [8.024, 6.668, 10.328], [1.694, 7.479, 8.527], [5.196, 3.349, 7.44], [9.475, 9.224, 0.453], [0.55, 6.604, 5.923], [10.194, 1.535, 6.654], [2.32, 1.565, 3.52], [2.906, 0.033, 8.634], [1.538, 7.842, 0.981], [6.745, 4.611, 6.057], [2.545, 8.864, 4.553], [4.339, 10.365, 6.139], [5.795, 0.468, 8.453], [5.879, 1.867, 4.684], [5.432, 5.613, 1.004], [3.73, 0.701, 0.285], [7.489, 3.26, 2.724], [7.143, 6.009, 3.76], [2.477, 2.254, 6.687], [4.053, 8.925, 1.974], [8.856, 1.135, 4.332], [10.439, 2.802, 2.607], [8.848, 3.926, 0.284], [10.205, 9.321, 5.523], [6.97, 7.847, 2.059], [2.951, 6.392, 2.764], [9.342, 8.047, 7.966], [0.533, 10.262, 2.893], [2.358, 4.875, 7.817], [9.398, 4.279, 4.901]]}}, "run_times": ["melt and quench on the learned potential PET-MAD-S 1.6 (with VASP's single points, to correct its pressure), 6 runs (98 to 101 atoms): 5,911 to 6,478 s each on 4 vCPUs (AMD EPYC).", "r²SCAN+rVV10 relaxation in VASP, 6 runs (98 to 101 atoms): 222 to 504 s each on 16 vCPUs (AMD EPYC, Intel Xeon).", "r²SCAN response to a field in VASP, 4 runs (98 to 101 atoms): 509 to 1,119 s each on 16 vCPUs (AMD EPYC, Intel Xeon).", "r²SCAN+rVV10 force constants in VASP, 4 runs (98 to 101 atoms): 393 to 934 s each on 16 vCPUs (AMD EPYC, Intel Xeon).", "r²SCAN+rVV10 elastic constants in VASP, 6 runs (98 to 101 atoms): 667 to 883 s each on 16 vCPUs (AMD EPYC, Intel Xeon).", "HSE06 levels in VASP, 4 runs (98 to 101 atoms): 98 to 161 s each on 16 vCPUs (AMD EPYC, Intel Xeon).", "r²SCAN optical spectrum in VASP, 4 runs (98 to 101 atoms): 424 to 709 s each on 16 vCPUs (AMD EPYC, Intel Xeon)."]}